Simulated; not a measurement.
{"formula": "CsI3", "space_group": "Pnma", "property": "dielectric response", "method": {"name": "r²SCAN perturbation theory for the field, and r²SCAN+rVV10 finite displacements for the vibrations, at 0 K", "program": "dft", "known_error": "In our tests against measurements, in r²SCAN, electronic permittivities of main-group and closed-shell compounds were typically 4% too high (65 crystals), and static ones under 20 were 4% off (85, mostly measured at room temperature)."}, "notes": ["The indices and the reflectance, at normal incidence, hold well below the gap and above the vibrations, and the polarisability is by Clausius and Mossotti's relation. A single permittivity is a mean over directions, and the single index and the reflectance follow from the mean electronic permittivity. The principal indices are listed lowest first, and the birefringence is their spread.", "Tensors have x along a and y in the plane of a and b, and a Born tensor is that of the atom at its site's listed position, with a row for each direction of the field. An element's sites are numbered in the structure's order.", "The listed frequencies are harmonic, at Γ and transverse, with each degenerate set given once. Stability away from Γ wasn't calculated.", "The values leave out spin–orbit coupling.", "The remaining notes are on the crystal's structure and ground state.", "The gap of a halide in r²SCAN+rVV10 is typically 25 to 35% too narrow, by our tests.", "With spin–orbit coupling a gap in r²SCAN+rVV10 is usually too narrow, so it needn't be nearer the real one than the gap without."], "structure": {"cell": {"a": 10.94, "b": 6.756, "c": 10.054}, "sites": [["Cs", "4c", 0.1724, 0.25, 0.0316], ["I", "4c", 0.1246, 0.25, 0.5486], ["I", "4c", 0.3368, 0.25, 0.3562], ["I", "4c", 0.4274, 0.25, 0.7613]], "relaxed_in": "r²SCAN+rVV10", "starting_structure": "a measured one from the Crystallography Open Database"}, "values": {"static_permittivity": 7.16, "electronic_permittivity": 4.27, "ionic_permittivity": 2.89, "refractive_index": 2.07, "principal_refractive_indices": [1.741, 2.131, 2.291], "birefringence": 0.55, "reflectance_below_the_gap": 0.121, "electronic_polarisability_Å3_per_formula_unit": 23.1, "static_permittivity_tensor": [[9.53, 0, 0], [0, 4.43, 0], [0, 0, 7.52]], "electronic_permittivity_tensor": [[5.25, 0, 0], [0, 3.03, 0], [0, 0, 4.54]], "born_charges_e": [{"site": "Cs", "mean": 1.35, "tensor": [[1.33, 0, -0.62], [0, 1.36, 0], [0.32, 0, 1.34]]}, {"site": "I1", "mean": 0.81, "tensor": [[1.57, 0, -2.19], [0, -0.38, 0], [-2.15, 0, 1.24]]}, {"site": "I2", "mean": -1.29, "tensor": [[-1.85, 0, 0.75], [0, -0.58, 0], [0.92, 0, -1.46]]}, {"site": "I3", "mean": -0.86, "tensor": [[-1.05, 0, -0.47], [0, -0.41, 0], [-0.4, 0, -1.12]]}], "infrared_active_frequencies_cm-1": [27, 38, 42, 48, 51, 53, 56, 62, 64, 69, 75, 80, 86, 107, 107, 145, 151], "permittivity_that_each_adds": [0.01, 0.02, 0.19, 0.42, 0.45, 0.51, 0.01, 0.05, 0.01, 0.23, 0.04, 0.09, 0.08, 0.17, 0.14, 0.22, 0.24], "other_optical_frequencies_cm-1": [22, 24, 26, 28, 32, 33, 34, 36, 38, 39, 41, 53, 56, 57, 62, 64, 71, 72, 73, 73, 74, 76, 82, 85, 103, 107, 139, 149], "highest_polar_longitudinal_frequency_cm-1": 163}, "measured": ["The measured highest infrared-active phonon that isn't an LO mode is 149 cm⁻¹, by far-infrared spectroscopy (quoted by Fujisawa et al., Molecules, 2023).", "A measured frequency includes anharmonicity, which a harmonic one leaves out, and a mode that the measurement doesn't see can lie higher.", "Measured: highest zone-centre phonon 149 cm⁻¹ (far-IR spectroscopy)."], "ground_state": {"method": "r²SCAN+rVV10", "program": "dft", "energy_above_hull_meV_per_atom": 0, "magnetic_order": "none"}, "notes_on_the_results": {"notes": ["Of the 2.89 that the ions add to the mean permittivity, 0.51 comes from the vibration at 53 cm⁻¹ (kinetic energy 60% I and 40% Cs), 0.45 from that at 51 cm⁻¹ (57% I and 43% Cs) and 0.42 from that at 48 cm⁻¹ (63% Cs and 37% I). The lowest vibration that adds 0.1 or more is at 42 cm⁻¹ (80% I and 20% Cs), and adds 0.19. The polar vibrations' mean frequency, weighted by what each adds and taken over inverse squares, is 60 cm⁻¹.", "The lowest optical vibration's kinetic energy is 55% I and 45% Cs, and the highest one's 99% I.", "The structure's symmetry forbids piezoelectricity."]}, "run_times": {"this_property": ["r²SCAN+rVV10 finite-difference Γ-point phonons with their ground state (16 atoms, 24 k-points): 2.0 min on 16 vCPUs (AMD EPYC).", "r²SCAN DFPT permittivity and Born charges with their ground state (16 atoms, 24 k-points, further k-points of its own for the field's response): 26 s on 16 vCPUs (AMD EPYC).", "Together these used 39 vCPU-minutes."]}}